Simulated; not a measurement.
{"subject": "Segregation of Ti in place of Si to the metastable form of the coincidence interface of C54 TiSi2(001) with N-terminated wurtzite AlN(000-1)", "series": ["Guests in place of Si at the metastable form of the coincidence interface of C54 TiSi2(001) with N-terminated wurtzite AlN(000-1), in which the guest changes", "Ti in place of Si at the interfaces of TiSi2 (C54), in which the other material or the faces that meet changes"], "method": "Plane-wave PAW r²SCAN, at a cutoff of 510 eV, with no spin–orbit coupling, zero-point energy or entropy. The periodic cell has 153 sites and one guest for every 0.79 nm² of the interface, 9.5 Å from its images. Its size is fixed, and its second interface, whose atoms are held, is 14.9 Å away across the TiSi2. The learned potential PET-MAD proposed forms at the interface from 76 starts. r²SCAN relaxed 7 of those forms, mostly the likeliest to be lowest. The perfect crystal, in a cell of 96 sites, was searched likewise. A guest beside a vacancy wasn't tried, and a large one may lie lower there. Nor was it tried on the sites of the AlN or inside that, where it may lie lower. Relaxations ran to 0.015 eV/Å, looser than the program's default, on 6 k-points with a Gaussian smearing of 0.25 eV. Each energy is a single point on 31 k-points, at a smearing of 0.15 eV, with a search for lower electronic states, extrapolated to no smearing. In those the program solves a few k-points and interpolates to the rest, which isn't its default, and the search's trials take a coarser mesh. The other cells' meshes are about as dense. The other methods are such single points on r²SCAN's lowest structures, scaled to their own volume of TiSi2: PBEsol (480 eV, lengths × 0.996) and RPBE (480 eV, lengths × 1.0114). Neighbours are an element's atoms up to 1.25 times as far as its nearest. A segregation energy is a form's energy less that of the guest's lowest form in the perfect crystal, so a negative one means that the interface binds it. Whether the guest would dissolve or precipitate isn't tested.", "known_errors": "In our tests on 6 cases at interfaces, twice the area moved the lowest segregation energy by 0.04 eV on average (8% of the mean size, and at most 0.11 eV), and the change in the work of separation by 0.07 eV on average (8% of the mean size, and at most 0.18 eV). Harder searches on other potentials found a form over 0.05 eV lower, in the bulk or at the interface, in none of 20 random cases, and on the faces in 4 of 20. None of those tests had a compound wire or SiO2. ", "lab_check": "Too few measurements could be compared to pass or fail our segregation energies at interfaces. Against the only one, a loosely measured enthalpy at Al's interface with Al₂O₃, r²SCAN bound the guest too weakly, by 57% of the measured size.", "clean_interface": {"method": "r²SCAN", "surface_cells_of_wire_and_partner": [4, 9], "angle_between_their_shortest_lattice_vectors_deg": 0.1, "wire_strain_percent": 0, "partner_principal_strains_percent": [2.5, 1.9], "wire_thickness_A": 14.9, "partner_thickness_A": 10.2, "wire_atoms_in_a_full_layer": 12, "wire_atoms_added_at_the_interface": -3, "wires_outer_layers": [{"atoms": 9, "spacing_from_the_partners_first_layer_A": 1.87}], "pairs_across_the_interface": {"Si-Al": {"shortest_A": 2.66, "within_2.78_A": {"pairs_per_nm2": 3.8, "mean_A": 2.71}}, "Si-N": {"shortest_A": 1.8, "within_2.18_A": {"pairs_per_nm2": 7.6, "mean_A": 1.87}}, "Ti-Al": {"shortest_A": 2.87, "within_3.37_A": {"pairs_per_nm2": 10.2, "mean_A": 3.08}}, "Ti-N": {"shortest_A": 2.07, "within_2.77_A": {"pairs_per_nm2": 3.8, "mean_A": 2.09}}}, "work_of_separation_J_m2": 3.41, "parted_face": "The faces keep the interface's own arrangement or number of atoms, so they aren't both perfect.", "work_of_adhesion_against_a_perfect_face_J_m2": 3.21, "work_of_parting_one_layer_within_the_wire_J_m2": 2.77, "found_by": "learned potentials' searches over translations and the number of the wire's formula units, with the lowest forms relaxed in r²SCAN. The orientation and termination were chosen, and the interface was kept sharp."}, "doubts": ["Some of these results are doubtful; see the notes after them."], "in_the_perfect_crystal": [{"form": "in place of Si", "r²SCAN": {"site_without_the_guest": {"neighbours": "5 Si at a mean 2.66 Å and 5 Ti at a mean 2.67 Å", "Voronoi_volume_A3": 13.9}, "guest_to_neighbours_A": {"Si": [2.6, 2.61, 2.71, 2.71, 2.74, 3.05, 3.05, 3.19, 3.19], "Ti": [2.62, 2.62, 2.77, 2.82, 2.83]}, "guest_Voronoi_volume_A3": 14.4, "largest_move_of_the_host_A": 0.1, "guest_Bader_charge_e": 1.01, "guest_Hirshfeld_moment_muB": 0.0}, "PBEsol": {"guest_Hirshfeld_moment_muB": 0.0}, "RPBE": {"guest_Hirshfeld_moment_muB": 0.0}}], "at_the_interface": [{"form": "in place of Si, 0.9 Å from the plane (the roomiest site)", "such_places_per_nm2": 1.27, "r²SCAN": {"site_without_the_guest": {"neighbours": "1 N at a mean 1.86 Å and 2 Si at a mean 2.64 Å", "Voronoi_volume_A3": 17.3}, "guest_off_that_site_A": 0.83, "guest_to_neighbours_A": {"N": [2.03], "Si": [2.47, 2.57, 2.73, 2.82], "Ti": [2.72, 3.08, 3.21]}, "guest_Voronoi_volume_A3": 16.6, "largest_move_of_the_host_A": 0.23, "guest_Bader_charge_e": 1.19, "guest_Hirshfeld_moment_muB": 0.48, "segregation_energy_eV": -1.87}, "PBEsol": {"guest_Hirshfeld_moment_muB": 0.0}, "RPBE": {"guest_Hirshfeld_moment_muB": 0.24}}, {"form": "in place of Si, 1.0 Å from the plane", "such_places_per_nm2": 1.27, "r²SCAN": {"site_without_the_guest": {"neighbours": "1 N at a mean 1.90 Å and 3 Si at a mean 2.52 Å", "Voronoi_volume_A3": 15.6}, "guest_off_that_site_A": 0.36, "guest_to_neighbours_A": {"N": [2.04], "Si": [2.41, 2.6, 2.73, 2.75]}, "guest_Voronoi_volume_A3": 16.1, "largest_move_of_the_host_A": 0.66, "guest_Bader_charge_e": 1.24, "guest_Hirshfeld_moment_muB": 0.22, "segregation_energy_eV": -1.7}}, {"form": "in place of Si, 0.9 Å from the plane", "such_places_per_nm2": 1.27, "r²SCAN": {"site_without_the_guest": {"neighbours": "1 N at a mean 1.86 Å and 3 Si at a mean 2.50 Å", "Voronoi_volume_A3": 15.5}, "guest_off_that_site_A": 0.41, "guest_to_neighbours_A": {"N": [2.01], "Si": [2.5, 2.64, 2.69, 2.77, 2.88], "Ti": [2.72, 2.97, 3.23]}, "guest_Voronoi_volume_A3": 15.9, "largest_move_of_the_host_A": 0.4, "guest_Bader_charge_e": 1.22, "guest_Hirshfeld_moment_muB": 0.46, "segregation_energy_eV": -1.38}}, {"form": "in place of Si, 2.8 Å from the plane", "such_places_per_nm2": 1.27, "r²SCAN": {"site_without_the_guest": {"neighbours": "6 Si at a mean 2.69 Å and 4 Ti at a mean 2.74 Å", "Voronoi_volume_A3": 15.4}, "guest_off_that_site_A": 0.57, "guest_to_neighbours_A": {"Si": [2.52, 2.62, 2.64, 2.67, 2.78, 2.79, 2.82], "Ti": [2.8, 2.87, 2.89, 2.98]}, "guest_Voronoi_volume_A3": 15.4, "largest_move_of_the_host_A": 0.83, "guest_Bader_charge_e": 1.17, "guest_Hirshfeld_moment_muB": 0.01, "segregation_energy_eV": -1.33}}, {"form": "in place of Si, 3.0 Å from the plane", "such_places_per_nm2": 1.27, "r²SCAN": {"site_without_the_guest": {"neighbours": "5 Si at a mean 2.64 Å and 4 Ti at a mean 2.72 Å", "Voronoi_volume_A3": 15.2}, "guest_off_that_site_A": 0.44, "guest_to_neighbours_A": {"Si": [2.4, 2.57, 2.75, 2.78, 2.78, 2.81], "Ti": [2.71, 2.74, 2.92, 2.94]}, "guest_Voronoi_volume_A3": 15.6, "largest_move_of_the_host_A": 0.36, "guest_Bader_charge_e": 1.09, "guest_Hirshfeld_moment_muB": 0.0, "segregation_energy_eV": -1.21}}, {"form": "in place of Si, 0.8 Å from the plane", "such_places_per_nm2": 1.27, "r²SCAN": {"site_without_the_guest": {"neighbours": "1 N at a mean 1.87 Å and 3 Si at a mean 2.61 Å", "Voronoi_volume_A3": 16.0}, "guest_to_neighbours_A": {"N": [2.01], "Si": [2.51, 2.52, 2.64], "Ti": [2.73, 2.78, 2.86]}, "guest_Voronoi_volume_A3": 16.5, "largest_move_of_the_host_A": 0.2, "guest_Bader_charge_e": 1.11, "guest_Hirshfeld_moment_muB": 0.57, "segregation_energy_eV": -1.14}}, {"form": "in place of Si, 3.1 Å from the plane (the tightest site)", "such_places_per_nm2": 1.27, "r²SCAN": {"site_without_the_guest": {"neighbours": "5 Si at a mean 2.71 Å and 6 Ti at a mean 2.63 Å", "Voronoi_volume_A3": 13.5}, "guest_to_neighbours_A": {"Ti": [2.54, 2.68, 2.75, 2.76, 2.79, 2.82], "Si": [2.55, 2.68, 2.72, 2.76, 2.84, 3.03, 3.05]}, "guest_Voronoi_volume_A3": 14.2, "largest_move_of_the_host_A": 0.12, "guest_Bader_charge_e": 0.8, "guest_Hirshfeld_moment_muB": 0.1, "segregation_energy_eV": 0.35}}], "lowest_form": {"segregation_energy_eV": {"r²SCAN": -1.87, "PBEsol": -1.82, "RPBE": -1.72}, "agreement": "The methods agree on the sign. In r²SCAN, PBEsol and RPBE the interface binds the guest. They span 0.15 eV, or 8% of the largest."}, "cohesion": {"method": "The cell is parted between its two materials by 13 Å of vacuum, with a dipole correction, and relaxed. The change in the work of separation is the guest's energy on the faces less that in its lowest form at the interface (Rice and Wang's measure), so a positive one strengthens it and a negative one embrittles it. This is ideal brittle parting, with no plasticity, and it matters only as far as the guest gathers there. r²SCAN relaxed 11 of the potential's forms on the faces. The two materials stay joined at the cell's second interface.", "lab_check": "This sort missed its lab check, of the sign of a guest's effect on adhesion. With the guest in the lowest form that counted on either face, r²SCAN (in some cases r²SCAN+rVV10) had the right sign in 12 of 13 cases where it lowers a measured adhesion, and in 6 of 11 where it raises one (3 of 11 before we found values on oxides' faces unsound, and stopped counting them). With the guest kept on the wire's face those were 9 of 13 and 9 of 11. Most of the measurements are loose, and a bare face can be far more reactive than a real one.", "doubts": ["Some of these results are doubtful; see the notes after them."], "with_the_guest_on_the_face_of_the_wire": {"form": "in place of Si, 2.6 Å beneath the outermost plane of the face of TiSi2", "r²SCAN": {"site_without_the_guest": {"neighbours": "4 Si at a mean 2.51 Å and 4 Ti at a mean 2.71 Å", "Voronoi_volume_A3": 14.6}, "guest_off_that_site_A": 0.53, "guest_to_neighbours_A": {"Si": [2.62, 2.67, 2.7, 2.71, 2.74, 2.76, 3.25], "Ti": [2.76, 2.85, 2.88, 3.02]}, "guest_Voronoi_volume_A3": 17.7, "largest_move_of_the_host_A": 1.85, "guest_Bader_charge_e": 1.14, "guest_Hirshfeld_moment_muB": 0.0, "change_in_work_function_eV": 0.36, "segregation_energy_eV": -1.4}, "PBEsol": {"guest_Hirshfeld_moment_muB": 0.0}, "RPBE": {"guest_Hirshfeld_moment_muB": 0.0}, "change_in_work_of_separation_eV_per_guest": {"r²SCAN": 0.46, "PBEsol": 0.49, "RPBE": 0.42}}, "with_the_guest_on_the_face_of_the_other_material": {"form": "1.1 Å beyond the outermost plane of the face of AlN, with one Si site left empty on the other face", "r²SCAN": {"site_without_the_guest": {"neighbours": "3 Si at a mean 2.47 Å and 3 Ti at a mean 2.74 Å"}, "guest_to_neighbours_A": {"N": [1.87, 1.87, 1.87], "Al": [2.56, 2.56, 2.56]}, "largest_move_of_the_host_A": 1.1, "guest_Bader_charge_e": 1.87, "guest_Hirshfeld_moment_muB": 0.01, "change_in_work_function_eV": -1.14}, "PBEsol": {"guest_Hirshfeld_moment_muB": 0.0}, "RPBE": {"guest_Hirshfeld_moment_muB": 0.01}}, "notes_on_the_results": {"doubts": ["In r²SCAN, PBEsol and RPBE, on the faces, the cell without the guest is magnetic, and the guest can change its moments.", "The clean TiSi2 parts more easily within itself, so this isn't where the joint would break, and its own atoms may also gain by staying on the other face.", "So its faces are metastable, and the value of a guest that disturbs them is unsure by up to about 0.4 eV."]}}, "structure": {"about": "The lowest form at the interface, relaxed in r²SCAN, in Å, from the guest outwards. The interface is normal to z.", "cell": [[9.515, 0.0, 0.0], [4.715, 8.265, 0.0], [0.858, 1.584, 25.104]], "atoms": "Ti 0.00 0.00 0.00; N 0.57 -0.51 1.88; Si 1.16 0.67 -2.07; Si -1.36 -0.76 -2.05; Ti 1.59 2.20 -0.07; Si -0.93 2.54 0.37; Si -2.80 -0.33 -0.03; Al 0.62 1.30 2.50; Al -0.96 -1.53 2.38; Ti 0.95 -2.06 -2.09; N -2.54 -0.57 1.83; Ti -1.38 2.04 -2.07; N -1.02 2.24 2.15; Al 2.20 -1.41 2.34; N 2.18 2.21 1.92; Si -0.31 -3.76 -0.03; Al -2.58 1.25 2.53; N -0.92 -3.35 1.75; Si 3.31 -0.86 -2.02; Si -1.44 -3.30 -2.09; N 3.82 -0.50 1.73; Si 1.10 3.52 -2.16; Si 4.28 -0.02 -0.04; Ti 2.31 -3.62 -0.09; N 2.25 -3.25 1.96; Si -3.74 0.78 -2.21; Si -0.08 1.43 -4.20; Si -0.18 -1.32 -4.24; Ti 3.49 2.16 -2.05; N 0.62 1.28 4.38; N -0.97 -1.49 4.29; Al 3.79 1.33 2.41; Ti -3.79 -2.00 -1.91; Ti 2.26 0.04 -4.23; Ti -2.49 0.07 -4.23; Al 0.63 -0.56 4.86; Al -1.01 4.11 2.54; Al -4.14 -1.46 2.40; N 2.23 -1.42 4.28; Al 2.21 4.04 2.40; N -2.56 1.25 4.40; Al -0.98 2.20 4.89; Si 2.25 -2.68 -4.27; Si 2.22 2.79 -4.23; Al -2.55 -0.57 4.93; Si -2.51 -2.63 -4.23; N -4.11 -3.29 1.94; Si -2.54 2.82 -4.24; Si -4.41 -3.68 0.13; Al 2.22 2.20 4.87; Ti -0.15 -4.04 -4.23; N 3.79 1.28 4.32; Al -0.93 -3.31 4.88; Ti 5.67 2.19 -0.06; N -0.98 4.07 4.41; N -4.13 -1.45 4.30; N 5.41 2.18 2.00; Al 3.80 -0.53 4.90; Al 2.22 -3.26 4.86; N 2.20 4.05 4.32; Ti -0.16 0.07 -6.39; Si 4.62 1.46 -4.24; Si -4.91 -1.33 -4.18; N 0.62 -0.57 6.76; Si 2.18 -1.33 -6.38; Si -0.11 -2.66 -6.37; Si 2.25 1.45 -6.36; Si -0.20 2.78 -6.38; Si -2.56 -1.32 -6.36; Si -2.50 1.45 -6.38; Al 5.41 4.02 2.41; Al -4.10 -3.28 4.88; Si 5.84 3.55 -2.16; N -0.98 2.20 6.78; Si -6.06 -3.44 -2.24; N -2.54 -0.56 6.84; Al 0.62 1.27 7.28; N 2.22 2.20 6.77; Al -0.95 -1.48 7.37; Al 5.37 2.20 4.89; N -0.93 -3.30 6.77; Ti -4.85 -4.08 -4.28; Al 2.21 -1.47 7.34; N 2.22 -3.28 6.76; Ti 4.60 0.07 -6.34; N 3.82 -0.55 6.82; Ti 2.25 -4.08 -6.39; Al -2.55 1.28 7.39; Ti -2.51 -4.07 -6.35; N 5.36 4.04 4.33; Si 4.56 2.82 -6.36; Al -0.98 4.05 7.25; Al 3.79 1.29 7.39; Si -4.87 -2.67 -6.36; N -4.10 -3.28 6.77; Si 1.08 -0.57 -8.53; Al -4.12 -1.48 7.42; Al 2.20 4.04 7.28; Si -1.39 0.77 -8.53; Ti -1.34 -1.98 -8.49; Ti 1.04 2.13 -8.51; N 5.37 2.20 6.82; Si 3.38 0.76 -8.48; Si 1.02 -3.37 -8.50; Si -3.69 -0.57 -8.45; N 0.62 1.26 9.14; Si -1.31 3.50 -8.52; Ti 3.43 -2.00 -8.48; N -0.95 -1.49 9.27; N 2.21 -1.49 9.24; N -2.54 1.29 9.35; Si 3.44 3.54 -8.49; Al 0.64 -0.54 9.80; Si -3.73 -3.42 -8.45; Al 5.37 4.05 7.32; N -0.99 4.04 9.12; Al -0.88 2.25 9.77; N 3.78 1.28 9.36; N 2.20 4.03 9.14; Al 2.12 2.24 9.79; Al -2.52 -0.56 9.94; N -4.13 -1.50 9.37; Al -0.96 -3.35 9.79; Ti 5.78 2.16 -8.48; Al 2.26 -3.33 9.75; Al 3.76 -0.58 9.90; Si -1.28 -0.58 -10.64; Si 0.97 0.76 -10.70; Ti 1.03 -1.99 -10.65; Ti -1.35 2.15 -10.75; Al -4.11 -3.43 9.78; Si 3.42 -0.60 -10.59; Si -1.38 -3.38 -10.61; Si -3.74 0.75 -10.59; Ti -3.71 -1.99 -10.50; Ti 3.40 2.15 -10.64; N 5.37 4.04 9.22; Al 5.37 2.25 9.88; Si 1.10 -4.72 -10.63; Si -3.66 -4.72 -10.64; Si 0.64 0.21 12.26; Si 0.66 3.10 11.98; Si -1.76 -1.00 12.40; Ti -1.71 1.67 12.39; Ti 0.71 -2.43 12.40; Si -6.12 -3.38 -10.60; Si 3.25 -0.98 12.37; Ti 3.13 1.66 12.34; Si -3.99 0.29 12.51; Si -1.87 4.47 12.27; Ti -4.04 -2.39 12.39; Si 3.13 4.49 12.26; Si 5.46 2.93 12.37"}, "notes_on_the_results": {"doubts": ["The clean interface is only metastable. "]}, "run_times": ["relaxations with the learned potential PET-MAD, which propose the guest's sites, 3 runs (96 to 153 atoms): 223 to 614 s each on 16 vCPUs (AMD EPYC).", "r²SCAN relaxation, 13 runs (96 to 153 atoms): 71 to 445 s each on 8 vCPUs (AMD EPYC, Intel Xeon).", "r²SCAN single point, with a search for lower electronic states, in the DFT code, 2 runs (96 atoms): 318 to 568 s each on 8 vCPUs (AMD EPYC, Intel Xeon).", "PBEsol stresses of the perfect crystal, for its lattice, in the DFT code (6 atoms): 76 s on 16 vCPUs (AMD EPYC).", "PBEsol single point, with a search for lower electronic states, in the DFT code, 2 runs (96 atoms): 182 to 204 s each on 8 vCPUs (AMD EPYC).", "RPBE stresses of the perfect crystal, for its lattice, in the DFT code (6 atoms): 59 s on 16 vCPUs (AMD EPYC).", "RPBE single point, with a search for lower electronic states, in the DFT code, 2 runs (96 atoms): 148 to 253 s each on 8 vCPUs (AMD EPYC).", "r²SCAN single point, with a search for lower electronic states, in the DFT code, 8 runs (153 atoms): 517 to 1,942 s each on 16 vCPUs (AMD EPYC, Intel Xeon).", "PBEsol single point, with a search for lower electronic states, in the DFT code (153 atoms): 816 s on 16 vCPUs (AMD EPYC).", "PBEsol single point, with a search for lower electronic states, in the DFT code, 3 runs (153 atoms): 21 to 70 s each on one H200.", "RPBE single point, with a search for lower electronic states, in the DFT code (153 atoms): 403 s on 16 vCPUs (Intel Xeon).", "RPBE single point, with a search for lower electronic states, in the DFT code, 3 runs (153 atoms): 19 to 52 s each on one H200.", "r²SCAN relaxation, 19 runs (153 atoms): 24 to 57 s each on one H200.", "r²SCAN single point, with a search for lower electronic states, in the DFT code, 2 runs (153 atoms): 110 to 115 s each on one H200.", "r²SCAN relaxation, 2 runs (153 atoms): 41 to 67 s each on one H100.", "r²SCAN single point, with a search for lower electronic states, in the DFT code (153 atoms): 2,063 s on 32 vCPUs (Intel Xeon 6975P-C).", "PBEsol single point, with a search for lower electronic states, in the DFT code (153 atoms): 70 s on one H100.", "RPBE single point, with a search for lower electronic states, in the DFT code (153 atoms): 48 s on one H100."]}